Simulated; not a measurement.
{"formula": "Pd2ZrTe4", "space_group": "Cmcm", "property": "orbital make-up of the electronic states", "method": {"name": "r²SCAN, with Löwdin's projections of the states", "program": "our DFT code", "known_error": "In our tests on 61 crystals, our DFT code and VASP agreed within 0.05 eV on a centre and 1 point on a share nine times in ten, but another choice of orbitals often changes a share by 10 to 60% of itself, and typically moves a centre by 0.1 eV, or by 0.3 for an early metal's d and 0.7 for a metal's p."}, "notes": ["Our DFT code projects the states on free atoms' orbitals, made orthogonal by Löwdin's method, and our own script averages over energy, so counts and shares are approximate.", "A shell's centre is the mean energy of the middle 80% of its filled states, over all its element's atoms, and its marks are the means around their 10% and 90% points. Its count includes its share of the bonds, so a formally empty shell has one too.", "Energies are from the Fermi level, and states are counted down to −12 eV, or −17 for Zr 4d, Te 5s and Te 5p. A shell may have gaps between its marks, so its centre is a mean and needn't be a level. Weight in a distant band can pull a mark far out, and the centre too.", "Densities of states are of both spins, and are converged to about 5%, except beside narrow peaks and in dips. Those at the Fermi level are averaged over about 0.1 eV, so beside a steep edge they take in its tail.", "The rest of the states lies in shells that aren't named, such as most elements' outer s, or in no orbital, as between the atoms. Most metals' empty p shells aren't projected on, so their neighbours' counts and shares take in part of that weight.", "These states are calculated without spin–orbit coupling, which would split Te 5p."], "structure": {"cell": {"a": 3.915, "b": 13.515, "c": 13.094}, "sites": [["Pd", "8f", 0, 0.3669, 0.072], ["Zr", "4c", 0, 0.1203, 0.25], ["Te", "4a", 0, 0, 0], ["Te", "4c", 0, 0.4601, 0.25], ["Te", "8f", 0, 0.2844, 0.6131]], "relaxed_in": "r²SCAN", "starting_structure": "a calculated one from the Alexandria database"}, "values": {"filled_shells": {"Pd 4d": {"electrons_per_atom": 9.3, "centre_eV": -3.06, "lower_mark_eV": -4.8, "upper_mark_eV": -1.4}, "Zr 4d": {"electrons_per_atom": 2.9, "centre_eV": -2.62, "lower_mark_eV": null, "upper_mark_eV": -0.6}, "Te 5s": {"electrons_per_atom": 1.8, "centre_eV": -11.62, "lower_mark_eV": -12.4, "upper_mark_eV": -7.9}, "Te 5p": {"electrons_per_atom": 4.3, "centre_eV": -3.3, "lower_mark_eV": -5.4, "upper_mark_eV": -0.9}}, "states_at_the_fermi_level_per_eV_per_atom": 0.27, "mean_states_per_eV_per_atom_in_ranges_from_the_fermi_level": {"−1.5 to 0 eV": 0.63, "−0.3 to 0 eV": 0.32, "0 to 0.3 eV": 0.33, "0 to 1.5 eV": 0.51}, "shares_at_the_fermi_level_percent": {"Te 5p": 51, "Zr 4d": 21, "Pd 4d": 20, "Te 5s": 4, "the rest": 5}, "states_at_the_fermi_level_per_eV_per_atom_of_its_element": {"Pd 4d": 0.18, "Zr 4d": 0.39, "Te 5s": 0.017, "Te 5p": 0.24}}, "ground_state": {"method": "r²SCAN", "program": "our DFT code", "energy_above_hull_meV_per_atom": 109, "magnetic_order": "none"}, "notes_on_the_results": {"notes": ["Part of Zr 4d lies far down, among the s bands, which pull its lower mark down to −7.6 eV, so that isn't given as a value.", "Within 1.5 eV of the Fermi level the density of states, per eV and atom and averaged over about 0.1 eV, is highest (0.81) at −0.65 eV. Within 1.5 eV of the Fermi level it is lowest (0.26) at +0.05 eV."]}, "run_times": {"this_property": ["Our DFT code, r²SCAN single point with density of states (14 atoms, 300 k-points, 1,620-point k-mesh for the density of states): 2.2 min on 16 vCPUs (Intel Xeon)."]}}